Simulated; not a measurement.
{"formula": "Cs2PdH4F10", "space_group": "P2_1/c", "property": "relaxed structure and formation energy", "method": {"name": "r²SCAN", "program": "dft", "known_error": "On oxides and halides in our tests, it missed measured formation enthalpies by 0.07 eV per atom and volumes by 1% on average. Its competing phases and elements may have used any of our builds. Put on one zero, their energies agreed within 0.13 meV per atom in nine of ten, but about one magnetic run in fifty ended in another state."}, "notes": ["A learned potential took the relaxation's first steps, and DFT finished it. No distortion of lower symmetry was looked for, except any that an order of spins or orbitals brings, so the crystal may be unstable against one.", "The hull is built from a list of measured and predicted phases of these elements, in the same method. Most of those were relaxed by a learned potential and then loosely by DFT, which in a few left the potential's cell as it was.", "In our tests the cohesive energies of 22 transition metals missed by 0.4 eV per atom on average, and a compound carries its elements' errors in proportion.", "The formation energy leaves out zero-point energy, which matters with so much hydrogen.", "A label such as H1 counts that element's sites, in the structure's order.", "The formation energy is relative to bcc Cs, fcc Pd (ferromagnetic in r²SCAN, unlike the real metal; the moments lower that metal by about 10 meV per Pd atom), H₂ molecules and F₂ molecules.", "Our list of phases has no other structure of this formula, so none was compared.", "In our tests on compounds of Rh, Ir, Pd, Pt or Au with oxygen or a halogen, the gap in r²SCAN was typically 30 to 50% narrower than HSE06's, which may itself be too wide."], "structure": {"cell": {"a": 7.813, "b": 6.959, "c": 10.296, "beta": 115.42}, "sites": [["Cs", "4e", 0.3645, 0.2177, 0.834], ["Pd", "2a", 0, 0, 0], ["H", "4e", 0.1822, 0.6036, 0.0046], ["H", "4e", 0.2254, 0.6996, 0.7686], ["F", "4e", 0.0131, 0.7379, 0.9468], ["F", "4e", 0.0455, 0.5809, 0.6907], ["F", "4e", 0.2679, 0.0239, 0.0642], ["F", "4e", 0.2866, 0.5155, 0.037], ["F", "4e", 0.3428, 0.7327, 0.3172]], "relaxed_in": "r²SCAN", "before_relaxation": {"source": "a guess, made by putting other elements into another crystal's structure, and relaxing or resizing it with learned potentials", "space_group": "P2_1/c", "cell": {"a": 7.809, "b": 7.074, "c": 10.388, "beta": 116.04}, "sites": [["Cs", "4e", 0.3544, 0.2171, 0.832], ["Pd", "2a", 0, 0, 0], ["H", "4e", 0.1876, 0.6103, 0.0071], ["H", "4e", 0.2352, 0.6935, 0.7655], ["F", "4e", 0.0139, 0.7404, 0.9505], ["F", "4e", 0.0512, 0.5768, 0.6913], ["F", "4e", 0.2699, 0.024, 0.064], ["F", "4e", 0.2926, 0.524, 0.0389], ["F", "4e", 0.3517, 0.7373, 0.3122]]}}, "values": {"formation_energy_eV_per_atom": -2.038, "energy_above_hull_meV_per_atom": 0, "cohesive_energy_eV_per_atom": 3.43, "band_gap_eV": 2.63, "gap_is_direct": true, "least_direct_gap_eV": 2.63, "density_g_per_cm3": 3.72, "volume_Å3_per_atom": 14.87, "magnetic_order": "none", "dimensions_of_bonding": 3, "is_polar": false, "nearest_neighbours_Å": {"H–F": 0.96, "Pd–F": 1.91, "Cs–F": 3.09}, "neighbours": {"Cs": "12 F at 3.09 to 3.41 Å [1 more F at 3.83 Å]", "Pd": "6 F (2 at 1.91 and 4 at 1.92 Å) [PdF₆ octahedron]", "H1 and H2": "1 F at 0.96 Å, facing 1 F at 1.52 to 1.53 Å (F–H···F 176 to 177°)", "F1": "1 H at 1.52 Å (bonded to another atom), 1 Pd at 1.92 Å and 1 Cs at 3.12 Å", "F2": "1 H at 1.53 Å (bonded to another atom), 1 Pd at 1.92 Å and 2 Cs at 3.25 and 3.41 Å", "F3": "1 Pd at 1.91 Å and 3 Cs (1 at 3.09, 1 at 3.10 and 1 at 3.12 Å)", "F4 and F5": "1 H at 0.96 Å and 3 Cs at 3.09 to 3.33 Å"}, "shortest_distances_of_other_pairs_Å": {"Cs–Pd": 3.92}, "lowest_mixture_of_other_formulas": [{"formula": "Cs2PdF6", "space_group": "Fm-3m", "share_of_atoms": 0.529, "formation_energy_eV_per_atom": -2.358, "structure_is_from": "the Materials Project"}, {"formula": "HF", "space_group": "Cmc2_1", "share_of_atoms": 0.471, "formation_energy_eV_per_atom": -1.647, "structure_is_from": "our own calculations"}], "energy_above_that_mixture_meV_per_atom": -15}, "notes_on_the_results": {"notes": ["The relaxed crystal is itself among the listed phases, one built by analogy with a form of Cs₂CrH₄F₁₀.", "No moments survive from a start with parallel spins.", "The band gap is direct, at the zone-boundary point k = (0.5, 0, 0). The valence bands are as high at Γ, to within 0.01 eV. Here k is in the reciprocal axes of the conventional cell."]}, "run_times": {"relaxation_and_ground_state": ["The learned potential PET-MAD, first guess at the structure, which DFT may not use (34 atoms): 21 s on 4 vCPUs (Intel Xeon).", "r²SCAN single point, 2 runs (34 atoms): 21 s (24 k-points, spin-polarised) and 24 s (72 k-points) on 16 vCPUs (Intel Xeon).", "r²SCAN relaxation (34 atoms, 24 k-points, 6 steps): 17 s on 16 vCPUs (Intel Xeon).", "r²SCAN single point with band energies, 2 runs (34 atoms, 24 k-points): 15 s (bands at 31 k-points) and 23 s (bands at 56 k-points) on 16 vCPUs (Intel Xeon).", "Together these used 28 vCPU-minutes."]}}